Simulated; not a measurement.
{"formula": "SrMgB2O5", "space_group": "P2_1/c", "property": "lattice thermal conductivity", "of": {"temperature_K": 300}, "method": {"name": "the phonons' Boltzmann equation with three-phonon, four-phonon and isotope scattering, and wave-like tunnelling between branches, on forces from r²SCAN", "program": "The DFT code, phono3py 4.13 and FourPhonon 1.3, with our own scripts for the force constants", "known_error": "In our test of r²SCAN near 300 K on 44 crystals that are bonded in three dimensions, it lay typically 13% above single crystals' measured values and 50% above polycrystals', and one in ten was off by a factor of 2."}, "notes": ["The crystal is taken as perfectly ordered, and any mixing of its elements on one kind of site, as in a solid solution, would usually lower the conductivity, and greatly if their masses differ widely.", "The conductivity is a mean over directions, for the perfect lattice as it is at 0 K, whether or not that survives to this temperature.", "The force constants were fitted to the forces in 70 randomly displaced supercells, with Born charges found by perturbation theory with r²SCAN.", "The strongest bonds set the cubic forces' share, which says little of a loosely held atom.", "The carriers' medians are weighted by the heat that each mode carries, and that of the free path needn't be the product of the other two. These medians follow whichever modes still carry the heat, so more scattering can raise them.", "Branches are counted from the lowest at each wavevector.", "The phonons' mesh has 147 wavevectors, and a listed mode's share of the heat is that of all its equivalent wavevectors together. The modes nearest Γ also stand for the longer waves that the mesh misses, so their shares, and those of the lowest frequencies, depend on the mesh. The four-phonon rates are sampled at random, so the lifetime and share of a mode that is scattered mostly that way can be far off.", "Tunnelling between branches is in the conductivity, and is left out of the shares of the heat and of the medians.", "The grains' walls are taken to scatter every phonon. The values by axis within one grain have the bulk crystal's tunnelling.", "Wavevectors q are in the reciprocal axes of the conventional cell.", "The remaining notes are on the crystal's structure and ground state.", "The gap in r²SCAN is typically 20 to 30% too narrow, by our tests."], "values": {"conductivity_W_per_m_K": 2.3, "conductivity_by_axis_W_per_m_K": {"a": 1.8, "b": 2.6, "c": 2.4}, "principal_conductivities_W_per_m_K": [1.8, 2.5, 2.6], "isotopically_pure_conductivity_W_per_m_K": 2.4, "conductivity_in_100_nm_grains_W_per_m_K": 1.9, "conductivity_by_axis_within_one_100_nm_grain_W_per_m_K": {"a": 1.4, "b": 2.2, "c": 2.0}, "frequency_below_which_heat_is_carried_in_100_nm_grains_cm-1": {"50%": 66, "90%": 245}, "percent_of_heat_by_the_lowest_three_branches_in_100_nm_grains": 59, "lattice_thermal_diffusivity_mm2_per_s": 0.99, "isochoric_heat_capacity_MJ_per_m3_K": 2.32, "heat_carriers": {"median_free_path_nm": 18, "median_speed_km_per_s": 2.9, "median_lifetime_ps": 5.2, "percent_of_heat_capacity_that_carries_half_the_heat": 0.58}, "frequency_below_which_heat_is_carried_cm-1": {"50%": 65, "90%": 222}, "percent_of_heat_by_frequency_cm-1": {"0 to 50": 39, "50 to 100": 38, "100 to 150": 7, "150 to 200": 4, "200 to 250": 4, "250 to 300": 2, "300 to 350": 1, "over 350": 4}, "percent_of_heat_by_branch": {"1": 21, "2": 28, "3": 17, "4": 7, "5": 3, "6": 2, "7 to 108": 22}, "modes_that_carry_the_most_heat": [{"branch": 2, "at": "q = (1/7, 0, 0)", "equivalent_wavevectors": 2, "frequency_cm-1": 23, "speed_km_per_s": 3.8, "lifetime_ps": 41, "percent_of_heat": 6.6}, {"branch": 3, "at": "q = (0, 1/7, 0)", "equivalent_wavevectors": 2, "frequency_cm-1": 65, "speed_km_per_s": 6.2, "lifetime_ps": 10, "percent_of_heat": 5.8}, {"branch": 3, "at": "q = (1/7, 1/7, 0)", "equivalent_wavevectors": 4, "frequency_cm-1": 66, "speed_km_per_s": 5.4, "lifetime_ps": 5.2, "percent_of_heat": 3.5}, {"branch": 2, "at": "q = (1/7, 1/7, 0)", "equivalent_wavevectors": 4, "frequency_cm-1": 46, "speed_km_per_s": 4.1, "lifetime_ps": 8.1, "percent_of_heat": 3.1}, {"branch": 3, "at": "q = (1/7, 0, 0)", "equivalent_wavevectors": 2, "frequency_cm-1": 38, "speed_km_per_s": 4.8, "lifetime_ps": 12, "percent_of_heat": 3.1}, {"branch": 2, "at": "q = (0, 1/7, 0)", "equivalent_wavevectors": 2, "frequency_cm-1": 39, "speed_km_per_s": 4.0, "lifetime_ps": 13, "percent_of_heat": 3.0}, {"branch": 1, "at": "q = (1/7, 1/7, 0)", "equivalent_wavevectors": 4, "frequency_cm-1": 38, "speed_km_per_s": 3.7, "lifetime_ps": 8.3, "percent_of_heat": 2.6}, {"branch": 1, "at": "q = (0, 0, 1/3)", "equivalent_wavevectors": 2, "frequency_cm-1": 26, "speed_km_per_s": 2.7, "lifetime_ps": 20, "percent_of_heat": 2.3}], "heat_capacity_weighted_anharmonic_linewidth_percent_of_frequency": 2.5, "cubic_forces_at_classical_thermal_displacements_percent_of_harmonic": 13, "four_phonon_percent_of_heat_carrying_phonons_scattering": 16, "tunnelling_percent_of_conductivity": 21}, "structure": {"cell": {"a": 6.466, "b": 5.333, "c": 12.036, "beta": 102.59}, "sites": [["Sr", "4e", 0.1852, 0.1097, 0.1905], ["Mg", "4e", 0.347, 0.5857, 0.3945], ["B", "4e", 0.183, 0.0904, 0.4325], ["B", "4e", 0.3558, 0.6334, 0.1172], ["O", "4e", 0.1281, 0.1817, 0.8845], ["O", "4e", 0.1514, 0.6226, 0.8699], ["O", "4e", 0.2849, 0.082, 0.5493], ["O", "4e", 0.3774, 0.6036, 0.2303], ["O", "4e", 0.3978, 0.6493, 0.5666]], "relaxed_in": "r²SCAN", "starting_structure": "a calculated one from the Materials Project"}, "ground_state": {"method": "r²SCAN", "program": "dft", "energy_above_hull_meV_per_atom": 0, "magnetic_order": "none"}, "notes_on_the_results": {"notes": ["The direction of the lowest principal value lies 4° from a.", "The conductivity would be 16% higher without four-phonon scattering, and unchanged in the relaxation-time approximation.", "Our own correction for the longest sound waves, which phono3py's mesh samples poorly, gives 15% of the conductivity.", "Tunnelling isn't calculated again for the mean values without four-phonon scattering, with one isotope of each element and in grains, but is held at 0.48 W/(m K).", "By the fitted force constants, the lowest optical mode at Γ is 70 cm⁻¹, moving the atoms mostly along a, with 55% of its kinetic energy on Sr, 25% on O and 15% on Mg; and the lowest mode of the waves that double the cell, at q = (0, 0, 1/2), is 38 cm⁻¹, moving the atoms mostly along a, with 42% of its kinetic energy on Sr, 37% on O and 12% on Mg. Under 40 cm⁻¹ the fit can be off by tens of cm⁻¹, and can hide a weak instability.", "A separate calculation of its harmonic spectrum, by frozen waves, found no imaginary mode at its own wavevectors."]}, "run_times": {"this_property": ["Drawing of randomly displaced supercells: 4 s on 4 vCPUs (Intel Xeon).", "r²SCAN single point, 74 runs: from 8 s (108 atoms, 2 k-points) to 63 s (180 atoms, 6 k-points) on 16 vCPUs, summing to 21 min.", "r²SCAN DFPT permittivity and Born charges with their ground state (36 atoms, 24 k-points, further k-points of its own for the field's response): 32 s on 16 vCPUs (AMD EPYC).", "phono3py and FourPhonon, phonon Boltzmann transport with three-phonon scattering and randomly sampled four-phonon processes, after a fit of force constants to given forces (36 atoms, 147 three-phonon q-points): 14 min on 16 vCPUs (AMD EPYC).", "Together these used 9.5 vCPU-hours."]}}